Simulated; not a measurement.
{"formula": "Bi2ZnCoO6", "space_group": "R3", "property": "electric field gradients and quadrupole couplings", "method": {"name": "r²SCAN+U (U = 2.3 eV on Co)", "program": "dft", "known_error": "In our tests on 74 crystals, none a known magnet or with a U, 83 quadrupole couplings lay typically 10% from the measured ones, but small ones can be far off, and in four salts with nearly degenerate d orbitals Fe's Mössbauer splittings were mostly 1.6 to 3 times too large."}, "notes": ["The gradients are for atoms at rest. Vzz is the tensor's principal value of largest size. A coupling is the size of eQVzz/h, for the isotope's tabulated quadrupole moment Q (Stone, IAEA, INDC(NDS)-0833, 2021, and for Bi arXiv:2503.19488). A site's number counts its element's sites in the structure's order. The gradients are calculated with harder PAW data than usual, which can change the gradients at elements other than Bi by about a tenth.", "Spin–orbit coupling is left out, which can move the gradients at and beside Bi. In our tests it moved some heavy elements' by next to nothing, and Bi's in Bi₂Se₃ by over half.", "The gradients are those of the magnetic state, whose order, uneven filling of the orbitals or slight distortion can give a site a gradient or an asymmetry that the structure's symmetry forbids. Where it makes a site's atoms differ, the largest is given. An NQR line leaves out the hyperfine field of that order, which would split it.", "The remaining notes are on the crystal's structure and ground state.", "r²SCAN+U can choose the wrong magnetic order, or give one to a crystal that really has none."], "caution": "The crystal's structure or ground state is in some doubt; see the notes after the results.", "structure": {"cell": {"a": 5.473, "c": 13.743}, "sites": [["Bi", "3a", 0, 0, 0], ["Bi", "3a", 0, 0, 0.4871], ["Zn", "3a", 0, 0, 0.222], ["Co", "3a", 0, 0, 0.707], ["O", "9b", -0.0025, 0.4235, 0.4464], ["O", "9b", 0.091, 0.7245, 0.2866]], "relaxed_in": "r²SCAN+U (U = 2.3 eV on Co)", "starting_structure": "a calculated one from the Alexandria database"}, "values": {"sites": {"Bi1": {"Vzz_1e21_V_per_m2": -10.6, "asymmetry": 0.0, "Vzz_axis": "along c", "isotope": "209Bi", "quadrupole_coupling_size_MHz": 108, "highest_NQR_line_MHz": 18.0}, "Bi2": {"Vzz_1e21_V_per_m2": -3.53, "asymmetry": 0.0, "Vzz_axis": "along c", "isotope": "209Bi", "quadrupole_coupling_size_MHz": 36.0, "highest_NQR_line_MHz": 6.0}, "Zn": {"Vzz_1e21_V_per_m2": 2.15, "asymmetry": 0.0, "isotope": "67Zn", "quadrupole_coupling_size_MHz": 6.35, "highest_NQR_line_MHz": 1.9}, "Co": {"Vzz_1e21_V_per_m2": -1.26, "asymmetry": 0.0, "isotope": "59Co", "quadrupole_coupling_size_MHz": 12.8, "highest_NQR_line_MHz": 2.73}, "O1": {"Vzz_1e21_V_per_m2": -5.29, "asymmetry": 0.57, "isotope": "17O", "quadrupole_coupling_size_MHz": 3.27, "highest_NQR_line_MHz": 0.929}, "O2": {"Vzz_1e21_V_per_m2": -4.67, "asymmetry": 0.48, "isotope": "17O", "quadrupole_coupling_size_MHz": 2.89, "highest_NQR_line_MHz": 0.833}}}, "ground_state": {"method": "r²SCAN+U", "program": "dft", "energy_above_hull_meV_per_atom": 114, "magnetic_order": "antiferromagnetic"}, "notes_on_the_results": {"notes": ["By Löwdin's projections, Bi1's p orbital along the axis of Vzz holds 0.60 electrons, and the two across it 0.55 each on average; Bi2's p orbital along the axis of Vzz holds 0.55 electrons, and the two across it 0.54 each on average. These counts move charge from anions to cations, so they compare only between sites with like neighbours, and to about 0.03 electron. In our tests an imbalance of under 0.2 electron followed the gradient poorly.", "The remaining notes are on the crystal's structure and ground state.", "Where a spin is spread over several atoms, as here, the gap in r²SCAN+U was mostly from a tenth to nearly all of HSE06's in our tests."]}, "run_times": {"this_property": ["r²SCAN+U single point with electric field gradients (20 atoms, 400 k-points, spin-polarised, 800 eV cutoff): 2.4 min on 16 vCPUs (AMD EPYC).", "r²SCAN+U single point (20 atoms, 400 k-points, spin-polarised): 64 s on 16 vCPUs (AMD EPYC).", "Together these used 55 vCPU-minutes."]}}